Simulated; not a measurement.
{"series": "Ions by the loss of L from CuClL (L neutral), in the gas", "what_changes": "the ligand L", "about": "These values are gathered from the members' own records, and the series may have further members that aren't given here. A pair of members is compared in the methods that have both. The methods disagree on it if two put it in opposite orders, each by more than any stated margin, and it's otherwise too close to tell if one is within that margin. Signs are counted likewise. A percentage is null where the mean size is within the margin. Agreement between methods doesn't show that they're right.", "quantities": [{"quantity": "the threshold at 0 K of dissociative ionisation, in eV", "methods_and_checks": ["A threshold is the least energy that an electron has to bring for the parts at rest, with no barrier or resonance calculated, and a negative one means that the step gives out energy. Single points in PySCF, in a triple-zeta basis with diffuse functions (quadruple zeta for CCSD(T)), on ωB97X-D3(BJ) structures, with a shared spin–orbit shift and, unless the value is vertical, zero-point energy. A member may never have been made. Each ion has the lowest form that any start reached. Other isomers weren't searched for, and may lie lower. The check that follows covers only the members that are marked as within it. On 16 measured thresholds of dissociative ionisation (of halomethanes, three hydrides and three carbonyls), ωB97M-V is off by a mean of 0.25 eV (2.1%), which passes the limit of 3% that was set beforehand, as do its trends."], "members": [{"member": "e⁻ + CuCl(C2H4) → CuCl⁺ + C2H4 + 2 e⁻ (L = C2H4, ethylene)", "ωB97M-V": 11.61, "PBE0-D3(BJ)": 11.65, "r²SCAN-D4": 11.87, "B2GP-PLYP-D3(BJ)": 11.88, "CCSD(T)": 11.94}, {"member": "e⁻ + CuCl(vtms) → CuCl⁺ + SiMe3(vinyl) + 2 e⁻ (L = vtms, vinyltrimethylsilane)", "ωB97M-V": 11.78, "PBE0-D3(BJ)": 11.83, "r²SCAN-D4": 12.05, "B2GP-PLYP-D3(BJ)": 12.08}, {"member": "e⁻ + CuCl(C2Me2) → CuCl⁺ + MeC≡CMe + 2 e⁻ (L = C2Me2, 2-butyne)", "note": "ωB97M-V is 0.35 eV from CCSD(T) for this value, so the main value is unsure.", "ωB97M-V": 11.73, "PBE0-D3(BJ)": 11.76, "r²SCAN-D4": 11.97, "B2GP-PLYP-D3(BJ)": 12.01, "CCSD(T)": 12.08}, {"member": "e⁻ + CuCl(CO) → CuCl⁺ + CO + 2 e⁻ (L = CO, carbonyl)", "note": "ωB97M-V is 0.38 eV from CCSD(T) for this value, so the main value is unsure.", "ωB97M-V": 11.64, "PBE0-D3(BJ)": 11.77, "r²SCAN-D4": 12.09, "B2GP-PLYP-D3(BJ)": 12.04, "CCSD(T)": 12.03}, {"member": "e⁻ + CuCl(N2) → CuCl⁺ + N2 + 2 e⁻ (L = N2, dinitrogen)", "note": "ωB97M-V is 0.35 eV from CCSD(T) for this value, so the main value is unsure.", "ωB97M-V": 10.99, "PBE0-D3(BJ)": 11.05, "r²SCAN-D4": 11.28, "B2GP-PLYP-D3(BJ)": 11.29, "CCSD(T)": 11.34}, {"member": "e⁻ + CuCl(CNMe) → CuCl⁺ + CNMe + 2 e⁻ (L = CNMe, methyl isocyanide)", "note": "ωB97M-V is 0.40 eV from CCSD(T) for this value, so the main value is unsure.", "ωB97M-V": 12.17, "PBE0-D3(BJ)": 12.26, "r²SCAN-D4": 12.5, "B2GP-PLYP-D3(BJ)": 12.54, "CCSD(T)": 12.57}, {"member": "e⁻ + CuCl(PF3) → CuCl⁺ + PF3 + 2 e⁻ (L = PF3, trifluorophosphine)", "note": "ωB97M-V is 0.38 eV from CCSD(T) for this value, so the main value is unsure.", "ωB97M-V": 11.5, "PBE0-D3(BJ)": 11.56, "r²SCAN-D4": 11.81, "B2GP-PLYP-D3(BJ)": 11.85, "CCSD(T)": 11.88}, {"member": "e⁻ + CuCl(PH3) → CuCl⁺ + PH3 + 2 e⁻ (L = PH3, phosphine)", "ωB97M-V": 11.68, "PBE0-D3(BJ)": 11.72, "r²SCAN-D4": 11.87, "B2GP-PLYP-D3(BJ)": 12.0, "CCSD(T)": 11.98}, {"member": "e⁻ + CuCl(PMe3) → CuCl⁺ + PMe3 + 2 e⁻ (L = PMe3, trimethylphosphine)", "note": "ωB97M-V is 0.36 eV from CCSD(T) for this value, so the main value is unsure.", "ωB97M-V": 12.23, "PBE0-D3(BJ)": 12.29, "r²SCAN-D4": 12.44, "B2GP-PLYP-D3(BJ)": 12.57, "CCSD(T)": 12.59}, {"member": "e⁻ + CuCl(NH3) → CuCl⁺ + NH3 + 2 e⁻ (L = NH3, ammine)", "ωB97M-V": 11.77, "PBE0-D3(BJ)": 11.73, "r²SCAN-D4": 11.79, "B2GP-PLYP-D3(BJ)": 11.98, "CCSD(T)": 12.05}, {"member": "e⁻ + CuCl(NMe3) → CuCl⁺ + NMe3 + 2 e⁻ (L = NMe3, trimethylamine)", "note": "ωB97M-V is 0.47 eV from CCSD(T) for this value, so the main value is unsure.", "ωB97M-V": 11.87, "PBE0-D3(BJ)": 11.8, "r²SCAN-D4": 11.92, "B2GP-PLYP-D3(BJ)": 12.15, "CCSD(T)": 12.34}, {"member": "e⁻ + CuCl(py) → CuCl⁺ + pyridine + 2 e⁻ (L = py, pyridine)", "note": "ωB97M-V is 0.41 eV from CCSD(T) for this value, so the main value is unsure.", "ωB97M-V": 11.89, "PBE0-D3(BJ)": 11.88, "r²SCAN-D4": 12.03, "B2GP-PLYP-D3(BJ)": 12.18, "CCSD(T)": 12.3}, {"member": "e⁻ + CuCl(NCMe) → CuCl⁺ + MeCN + 2 e⁻ (L = NCMe, acetonitrile)", "ωB97M-V": 11.73, "PBE0-D3(BJ)": 11.76, "r²SCAN-D4": 11.92, "B2GP-PLYP-D3(BJ)": 12.02, "CCSD(T)": 12.06}, {"member": "e⁻ + CuCl(OH2) → CuCl⁺ + H2O + 2 e⁻ (L = OH2, aqua)", "ωB97M-V": 11.19, "PBE0-D3(BJ)": 11.1, "r²SCAN-D4": 11.17, "B2GP-PLYP-D3(BJ)": 11.35, "CCSD(T)": 11.43}, {"member": "e⁻ + CuCl(thf) → CuCl⁺ + THF + 2 e⁻ (L = thf, tetrahydrofuran)", "note": "ωB97M-V is 0.38 eV from CCSD(T) for this value, so the main value is unsure.", "ωB97M-V": 11.44, "PBE0-D3(BJ)": 11.35, "r²SCAN-D4": 11.43, "B2GP-PLYP-D3(BJ)": 11.67, "CCSD(T)": 11.82}, {"member": "e⁻ + CuCl(SMe2) → CuCl⁺ + Me2S + 2 e⁻ (L = SMe2, dimethyl sulfide)", "ωB97M-V": 11.74, "PBE0-D3(BJ)": 11.76, "r²SCAN-D4": 11.89, "B2GP-PLYP-D3(BJ)": 12.01, "CCSD(T)": 12.06}], "agreement": {"margin": 0.05, "all methods": {"on_each_member's_sign": {"agree": 16, "disagree": 0}, "on_each_pair's_order": {"agree": 81, "disagree": 11, "too_close_to_tell": 28}}, "PBE0-D3(BJ) against ωB97M-V": {"on_each_member's_sign": {"agree": 16, "disagree": 0}, "on_each_pair's_order": {"agree": 91, "disagree": 0, "too_close_to_tell": 29}, "mean_difference": 0.0194, "mean_absolute_difference_as_percent_of_the_mean_size": 0.5, "mean_absolute_difference_in_changes_between_members_as_percent_of_their_mean_size": 20.8}, "r²SCAN-D4 against ωB97M-V": {"on_each_member's_sign": {"agree": 16, "disagree": 0}, "on_each_pair's_order": {"agree": 82, "disagree": 11, "too_close_to_tell": 27}, "mean_difference": 0.192, "mean_absolute_difference_as_percent_of_the_mean_size": 1.7, "mean_absolute_difference_in_changes_between_members_as_percent_of_their_mean_size": 44.3}, "B2GP-PLYP-D3(BJ) against ωB97M-V": {"on_each_member's_sign": {"agree": 16, "disagree": 0}, "on_each_pair's_order": {"agree": 96, "disagree": 1, "too_close_to_tell": 23}, "mean_difference": 0.291, "mean_absolute_difference_as_percent_of_the_mean_size": 2.5, "mean_absolute_difference_in_changes_between_members_as_percent_of_their_mean_size": 19.5}, "CCSD(T) against ωB97M-V": {"on_each_member's_sign": {"agree": 15, "disagree": 0}, "on_each_pair's_order": {"agree": 88, "disagree": 0, "too_close_to_tell": 17}, "mean_difference": 0.353, "mean_absolute_difference_as_percent_of_the_mean_size": 3.0, "mean_absolute_difference_in_changes_between_members_as_percent_of_their_mean_size": 18.0}}}, {"quantity": "the threshold at 0 K of dissociative attachment, with the electron on what remains, in eV", "methods_and_checks": ["A threshold is the least energy that an electron has to bring for the parts at rest, with no barrier or resonance calculated, and a negative one means that the step gives out energy. Single points in PySCF, in a triple-zeta basis with diffuse functions (quadruple zeta for CCSD(T)), on ωB97X-D3(BJ) structures, with a shared spin–orbit shift and, unless the value is vertical, zero-point energy. A member may never have been made. Each ion has the lowest form that any start reached. Other isomers weren't searched for, and may lie lower. Thresholds of attachment aren't checked against measurements."], "members": [{"member": "e⁻ + CuCl(C2H4) → CuCl⁻ + C2H4 (L = C2H4, ethylene)", "ωB97M-V": 0.29, "PBE0-D3(BJ)": 0.31, "r²SCAN-D4": 0.48, "B2GP-PLYP-D3(BJ)": 0.44, "CCSD(T)": 0.47}, {"member": "e⁻ + CuCl(vtms) → CuCl⁻ + SiMe3(vinyl) (L = vtms, vinyltrimethylsilane)", "ωB97M-V": 0.46, "PBE0-D3(BJ)": 0.49, "r²SCAN-D4": 0.66, "B2GP-PLYP-D3(BJ)": 0.63}, {"member": "e⁻ + CuCl(C2Me2) → CuCl⁻ + MeC≡CMe (L = C2Me2, 2-butyne)", "ωB97M-V": 0.41, "PBE0-D3(BJ)": 0.42, "r²SCAN-D4": 0.57, "B2GP-PLYP-D3(BJ)": 0.56, "CCSD(T)": 0.62}, {"member": "e⁻ + CuCl(CO) → CuCl⁻ + CO (L = CO, carbonyl)", "ωB97M-V": 0.32, "PBE0-D3(BJ)": 0.43, "r²SCAN-D4": 0.7, "B2GP-PLYP-D3(BJ)": 0.59, "CCSD(T)": 0.56}, {"member": "e⁻ + CuCl(N2) → CuCl⁻ + N2 (L = N2, dinitrogen)", "ωB97M-V": -0.33, "PBE0-D3(BJ)": -0.29, "r²SCAN-D4": -0.11, "B2GP-PLYP-D3(BJ)": -0.16, "CCSD(T)": -0.12}, {"member": "e⁻ + CuCl(CNMe) → CuCl⁻ + CNMe (L = CNMe, methyl isocyanide)", "ωB97M-V": 0.85, "PBE0-D3(BJ)": 0.92, "r²SCAN-D4": 1.11, "B2GP-PLYP-D3(BJ)": 1.1, "CCSD(T)": 1.11}, {"member": "e⁻ + CuCl(PF3) → CuCl⁻ + PF3 (L = PF3, trifluorophosphine)", "ωB97M-V": 0.17, "PBE0-D3(BJ)": 0.22, "r²SCAN-D4": 0.42, "B2GP-PLYP-D3(BJ)": 0.4, "CCSD(T)": 0.41}, {"member": "e⁻ + CuCl(PH3) → CuCl⁻ + PH3 (L = PH3, phosphine)", "ωB97M-V": 0.36, "PBE0-D3(BJ)": 0.38, "r²SCAN-D4": 0.48, "B2GP-PLYP-D3(BJ)": 0.55, "CCSD(T)": 0.52}, {"member": "e⁻ + CuCl(PMe3) → CuCl⁻ + PMe3 (L = PMe3, trimethylphosphine)", "ωB97M-V": 0.91, "PBE0-D3(BJ)": 0.95, "r²SCAN-D4": 1.05, "B2GP-PLYP-D3(BJ)": 1.13, "CCSD(T)": 1.13}, {"member": "e⁻ + CuCl(NH3) → CuCl⁻ + NH3 (L = NH3, ammine)", "ωB97M-V": 0.45, "PBE0-D3(BJ)": 0.39, "r²SCAN-D4": 0.4, "B2GP-PLYP-D3(BJ)": 0.53, "CCSD(T)": 0.59}, {"member": "e⁻ + CuCl(NMe3) → CuCl⁻ + NMe3 (L = NMe3, trimethylamine)", "ωB97M-V": 0.54, "PBE0-D3(BJ)": 0.46, "r²SCAN-D4": 0.53, "B2GP-PLYP-D3(BJ)": 0.7, "CCSD(T)": 0.87}, {"member": "e⁻ + CuCl(py) → CuCl⁻ + pyridine (L = py, pyridine)", "ωB97M-V": 0.56, "PBE0-D3(BJ)": 0.54, "r²SCAN-D4": 0.64, "B2GP-PLYP-D3(BJ)": 0.73, "CCSD(T)": 0.83}, {"member": "e⁻ + CuCl(NCMe) → CuCl⁻ + MeCN (L = NCMe, acetonitrile)", "ωB97M-V": 0.41, "PBE0-D3(BJ)": 0.42, "r²SCAN-D4": 0.53, "B2GP-PLYP-D3(BJ)": 0.57, "CCSD(T)": 0.6}, {"member": "e⁻ + CuCl(OH2) → CuCl⁻ + H2O (L = OH2, aqua)", "ωB97M-V": -0.13, "PBE0-D3(BJ)": -0.24, "r²SCAN-D4": -0.23, "B2GP-PLYP-D3(BJ)": -0.1, "CCSD(T)": -0.04}, {"member": "e⁻ + CuCl(thf) → CuCl⁻ + THF (L = thf, tetrahydrofuran)", "ωB97M-V": 0.12, "PBE0-D3(BJ)": 0.01, "r²SCAN-D4": 0.04, "B2GP-PLYP-D3(BJ)": 0.23, "CCSD(T)": 0.35}, {"member": "e⁻ + CuCl(SMe2) → CuCl⁻ + Me2S (L = SMe2, dimethyl sulfide)", "ωB97M-V": 0.42, "PBE0-D3(BJ)": 0.42, "r²SCAN-D4": 0.5, "B2GP-PLYP-D3(BJ)": 0.56, "CCSD(T)": 0.6}], "agreement": {"margin": 0.05, "all methods": {"on_each_member's_sign": {"agree": 14, "disagree": 0, "too_close_to_tell": 2}, "on_each_pair's_order": {"agree": 80, "disagree": 11, "too_close_to_tell": 29}}, "PBE0-D3(BJ) against ωB97M-V": {"on_each_member's_sign": {"agree": 15, "disagree": 0, "too_close_to_tell": 1}, "on_each_pair's_order": {"agree": 90, "disagree": 0, "too_close_to_tell": 30}, "mean_difference": 0.00125, "mean_absolute_difference_as_percent_of_the_mean_size": 11.6, "mean_absolute_difference_in_changes_between_members_as_percent_of_their_mean_size": 20.7}, "r²SCAN-D4 against ωB97M-V": {"on_each_member's_sign": {"agree": 15, "disagree": 0, "too_close_to_tell": 1}, "on_each_pair's_order": {"agree": 81, "disagree": 11, "too_close_to_tell": 28}, "mean_difference": 0.123, "mean_absolute_difference_as_percent_of_the_mean_size": 36.3, "mean_absolute_difference_in_changes_between_members_as_percent_of_their_mean_size": 44.6}, "B2GP-PLYP-D3(BJ) against ωB97M-V": {"on_each_member's_sign": {"agree": 16, "disagree": 0}, "on_each_pair's_order": {"agree": 95, "disagree": 1, "too_close_to_tell": 24}, "mean_difference": 0.166, "mean_absolute_difference_as_percent_of_the_mean_size": 39.4, "mean_absolute_difference_in_changes_between_members_as_percent_of_their_mean_size": 19.9}, "CCSD(T) against ωB97M-V": {"on_each_member's_sign": {"agree": 14, "disagree": 0, "too_close_to_tell": 1}, "on_each_pair's_order": {"agree": 88, "disagree": 0, "too_close_to_tell": 17}, "mean_difference": 0.21, "mean_absolute_difference_as_percent_of_the_mean_size": 50.2, "mean_absolute_difference_in_changes_between_members_as_percent_of_their_mean_size": 18.3}}}, {"quantity": "the threshold at 0 K of dissociative attachment, with the electron on what is lost, in eV", "methods_and_checks": ["A threshold is the least energy that an electron has to bring for the parts at rest, with no barrier or resonance calculated, and a negative one means that the step gives out energy. Single points in PySCF, in a triple-zeta basis with diffuse functions (quadruple zeta for CCSD(T)), on ωB97X-D3(BJ) structures, with a shared spin–orbit shift and, unless the value is vertical, zero-point energy. A member may never have been made. Each ion has the lowest form that any start reached. Other isomers weren't searched for, and may lie lower. Thresholds of attachment aren't checked against measurements."], "members": [{"member": "e⁻ + CuCl(CNMe) → CuCl + CNMe⁻ (as loosely held pieces) (L = CNMe, methyl isocyanide)", "note": "CNMe⁻ has 1 stretched or broken N–C bond (3.40 Å). Without the long bond, its pieces are CN (Hirshfeld charge -0.92) and CH3 (Hirshfeld charge -0.08). So this value isn't comparable with an intact ion's.", "ωB97M-V": 2.36, "PBE0-D3(BJ)": 2.63, "r²SCAN-D4": 2.77, "B2GP-PLYP-D3(BJ)": 2.6, "CCSD(T)": 2.6}, {"member": "e⁻ + CuCl(PF3) → CuCl + PF3⁻ (L = PF3, trifluorophosphine)", "note": "ωB97M-V is 0.37 eV from CCSD(T) for this value, so the main value is unsure.", "ωB97M-V": 1.81, "PBE0-D3(BJ)": 1.82, "r²SCAN-D4": 2.15, "B2GP-PLYP-D3(BJ)": 2.07, "CCSD(T)": 2.19}], "agreement": {"margin": 0.05, "all methods": {"on_each_member's_sign": {"agree": 2, "disagree": 0}, "on_each_pair's_order": {"agree": 1, "disagree": 0}}, "PBE0-D3(BJ) against ωB97M-V": {"on_each_member's_sign": {"agree": 2, "disagree": 0}, "on_each_pair's_order": {"agree": 1, "disagree": 0}, "mean_difference": 0.14, "mean_absolute_difference_as_percent_of_the_mean_size": 6.7, "mean_absolute_difference_in_changes_between_members_as_percent_of_their_mean_size": 47.3}, "r²SCAN-D4 against ωB97M-V": {"on_each_member's_sign": {"agree": 2, "disagree": 0}, "on_each_pair's_order": {"agree": 1, "disagree": 0}, "mean_difference": 0.375, "mean_absolute_difference_as_percent_of_the_mean_size": 18.0, "mean_absolute_difference_in_changes_between_members_as_percent_of_their_mean_size": 12.7}, "B2GP-PLYP-D3(BJ) against ωB97M-V": {"on_each_member's_sign": {"agree": 2, "disagree": 0}, "on_each_pair's_order": {"agree": 1, "disagree": 0}, "mean_difference": 0.25, "mean_absolute_difference_as_percent_of_the_mean_size": 12.0, "mean_absolute_difference_in_changes_between_members_as_percent_of_their_mean_size": 3.6}, "CCSD(T) against ωB97M-V": {"on_each_member's_sign": {"agree": 2, "disagree": 0}, "on_each_pair's_order": {"agree": 1, "disagree": 0}, "mean_difference": 0.31, "mean_absolute_difference_as_percent_of_the_mean_size": 14.9, "mean_absolute_difference_in_changes_between_members_as_percent_of_their_mean_size": 25.5}}}]}